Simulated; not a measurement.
{"material": "amorphous Ge₂₂Se₅₃Te₂₅", "nominal_atomic_percent": {"Ge": 22.0, "Se": 53.0, "Te": 25.0}, "how_its_cells_were_made": "A learned potential (a NEP) cooled 6 melts of about 100 atoms (starting temperature 1200 K) at 0.7 K/ps, under 0.3 GPa, and another, PET-MAD, annealed them. VASP, in r²SCAN+rVV10 without spin, then relaxed each glass's atoms and volume at 0 K. The melts were cooled under a load, which was chosen to bring six trial glasses near their measured densities. So fast a quench leaves more disorder than a real glass has, and the composition may really crystallise or unmix.", "cell": "Number 4 of 6. One cell's values scatter about the glass's.", "atoms_in_the_cell": {"Ge": 22, "Se": 53, "Te": 25}, "structure": {"method": "A learned potential's quench, last relaxed in r²SCAN+rVV10 by our DFT code.", "cubic_cell_side_angstrom": 14.75, "positions_angstrom": {"Ge": [[2.97, 8.6, 11.48], [2.98, 2.79, 6.83], [0.4, 10.98, 6.46], [10.11, 6.79, 7.19], [2.82, 8.77, 5.31], [1.45, 11.61, 13.28], [6.68, 12.12, 8.39], [1.94, 13.26, 1.57], [3.7, 5.38, 9.61], [7.54, 3.73, 0.33], [8.43, 0.36, 1.77], [6.06, 3.32, 11.76], [4.32, 11.16, 3.18], [13.8, 13.57, 3.94], [3.16, 3.78, 3.44], [8.92, 13.01, 10.3], [13.28, 4.07, 12.02], [8.02, 1.6, 9.13], [5.08, 8.58, 8.42], [7.27, 11.75, 3.13], [11.3, 6.36, 10.59], [8.24, 0.79, 13.09]], "Se": [[8.36, 13.7, 14.55], [2.77, 10.88, 6.37], [0.9, 9.64, 12.08], [5.16, 4.31, 4.6], [13.21, 6.67, 9.21], [12.57, 10.77, 1.5], [11.03, 4.11, 11.27], [5.28, 2.58, 6.29], [6.77, 2.06, 1.84], [3.55, 12.61, 12.79], [4.5, 8.64, 13.31], [1.51, 11.05, 0.82], [14.57, 12.38, 8.26], [8.67, 5.53, 1.42], [7.77, 3.8, 10.25], [8.83, 13.14, 7.92], [3.65, 2.68, 1.33], [2.65, 6.0, 0.42], [3.45, 9.89, 9.55], [3.04, 13.1, 3.64], [14.42, 8.91, 7.31], [5.77, 11.4, 1.31], [14.01, 6.22, 12.78], [2.05, 6.47, 10.93], [9.33, 2.73, 13.88], [14.47, 13.18, 12.97], [10.07, 2.56, 8.16], [1.74, 2.49, 4.82], [5.92, 4.75, 13.66], [5.91, 11.0, 4.93], [5.97, 1.06, 12.52], [3.3, 9.02, 2.98], [7.54, 14.04, 3.69], [0.05, 14.63, 2.04], [11.42, 4.18, 1.58], [14.06, 0.03, 6.0], [6.58, 12.75, 10.7], [2.13, 3.78, 14.62], [2.39, 4.95, 7.64], [9.27, 10.6, 3.17], [9.4, 7.19, 9.45], [8.33, 5.81, 5.99], [13.48, 2.35, 13.71], [5.76, 6.58, 9.56], [3.91, 3.27, 10.73], [10.37, 11.39, 11.16], [4.6, 7.57, 6.31], [10.56, 8.9, 6.19], [9.59, 0.46, 11.09], [14.29, 11.25, 4.25], [5.17, 13.38, 7.1], [2.35, 0.88, 8.1], [7.13, 9.8, 8.09]], "Te": [[13.96, 3.78, 0.98], [11.01, 10.86, 14.25], [10.21, 1.79, 5.69], [0.99, 14.38, 11.07], [13.55, 0.89, 9.97], [4.8, 0.55, 8.81], [10.89, 1.09, 2.36], [13.47, 8.36, 1.34], [3.27, 14.55, 14.47], [6.58, 9.61, 12.18], [11.29, 7.91, 3.03], [12.27, 5.33, 7.28], [8.95, 9.27, 0.53], [11.04, 10.2, 8.85], [12.06, 12.46, 7.65], [8.51, 7.79, 12.89], [8.29, 8.01, 4.48], [12.89, 2.21, 5.32], [11.25, 13.31, 3.48], [0.46, 7.63, 5.27], [6.72, 7.0, 2.31], [11.95, 5.32, 3.8], [1.68, 5.85, 2.77], [11.85, 7.63, 12.76], [14.67, 3.37, 9.94]]}}, "density": {"method": "The volume that VASP's r²SCAN+rVV10 gave after the learned potential's quench.", "known_error": "It was about 4% under the measured density in 32 chalcogenide glasses and films.", "g_per_cm3": 4.64}, "thermal_conductivity": {"method": "Calculated by the harmonic theory of Allen and Feldman, in r²SCAN+rVV10 without spin, by our plane-wave PAW DFT code. That relaxed the cell's atoms again at its volume, to 0.003 eV/Å, and found its force constants by perturbation theory, at 300 eV and Γ. They were interpolated to 4×4×4 wavevectors. The long-ranged forces of the Born charges are left out in this cell, where the filled and empty levels at that k-point, which may be a defect's, lie within 0.5 eV, and the levels there are smeared by 0.05 eV. A mode's diffusivity sums its couplings to the others by the heat flux, and we gave that sum's delta function a Gaussian's standard deviation of 0.35 meV, which is four spacings of the lower half of the modes. The modes have Bose–Einstein statistics, and the structure is frozen at every temperature. Anharmonicity, the long free paths of sound waves, any electrons' heat and a film's interfaces are left out.", "known_error": "It usually reads low, and it failed its check on changes. For about 35 chalcogenide glasses and films at room temperature, it gave a median of about 0.75 of the measured value, and 0.6 to 1.15 for eight in ten. Most bulk selenides read about 0.7, as did Ge₂Sb₂Te₅, the best-measured film, while one laboratory's films and two Te-rich glasses mostly read high. It followed the changes among bulk Ge–Ga–Se glasses, but among like tellurides it did worse than assuming none. Other temperatures are unchecked, and many such glasses soften or crystallise below 600 K.", "at_300_k_w_per_m_k": 0.138, "along_x_y_and_z_at_300_k_w_per_m_k": [0.113, 0.148, 0.154], "by_temperature_w_per_m_k": {"100 K": 0.127, "150 K": 0.133, "200 K": 0.136, "250 K": 0.137, "300 K": 0.138, "400 K": 0.139, "500 K": 0.139, "600 K": 0.14}}, "run_times": ["r²SCAN+rVV10 relaxation, perturbation theory and Allen–Feldman sums in our DFT code (100 atoms): 1,269 s on 16 vCPUs (AMD EPYC)."]}